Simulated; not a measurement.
{"step": "AlBrI* → AlBr* + I*", "face": "Al₃Ta(110)", "about": "Part of a network of reactions for the thermal atomic layer deposition of Al3Ta on itself. The slab was cut from the crystal at rev-vdW-DF2's lattice (a = 3.846, c = 8.550 Å), and is 8.1 Å thick, with its lowest 57% of atoms held and Al outermost. In rev-vdW-DF2 it had the lowest surface energy of 23 endings of 9 low-index faces that aren't polar, each in its smallest cell, at chemical potentials midway between those of the film's equilibria with its two neighbouring solids. In rev-vdW-DF2's tests of this slab with Cl, CO and an adatom, a finer k-mesh than the energies' moved an energy of adsorption by up to 0.01 eV (0.7%), a wider cell (where the site was the same) by 0.01 eV (0.6%), and more held layers by 0.04 eV (2.3%), where the percentages are of those energies' mean size.", "method": "Plane-wave PAW DFT in our DFT code. rev-vdW-DF2 made the structures and vibrations, from starts that learned potentials proposed, and r²SCAN+rVV10, optB88-vdW and RPBE are single points on those structures. optB88-vdW is close kin to rev-vdW-DF2, so their agreement shows little, and RPBE has no dispersion, so it binds large fragments too weakly. A star marks what is adsorbed. Each fragment is alone in its cell on a clean face, where a film that grows is crowded and rough. Energies are electronic, with no zero-point energy unless they say so. The slab is Al66Ta18, with its lowest 48 atoms held, in a cell of 1.40 nm² by 25 Å, with a dipole correction. Its k-mesh is 2×2 shifted for structures and 3×3 for energies, which are extrapolated from a Gaussian smearing of 0.2 eV. Each energy had a search for lower electronic states. rev-vdW-DF2's also tested for a magnet, and the other methods have spin only where it found one. Wavenumbers are with the slab held still, so by the reduced mass the stretch of a bond to one of its atoms is too low, by up to about half where that atom is much the lighter. Reactants and products are each at their lowest found, and apart, from runs that aren't among those timed here. Atoms count as bonded within 1.22 times the sum of their covalent radii plus 0.1 Å, and hollows of different stacking aren't told apart.", "search": "The learned potential PET-MAD began 18 scans and 40 guesses with the bonds half made, and refined the lowest, which it also tried at 24 other places. Another learned potential climbed from 32 copies of the lowest tops. DFT tried 2 of the lowest paths, and a lower one may exist. Moves between sites and conformers are taken to be faster than the step. One calculator jumped between all these structures, which is the likely cause of any warning on its trajectory's energy.", "known_errors": ["Against 15 barriers of small molecules on Ru, Rh, Ir and NiAl, derived from measurements (three are those of functionals that match molecular beams, one of them RPBE), the mean absolute error was 0.41 eV (46% of the mean size) in rev-vdW-DF2, 0.50 (55%) in r²SCAN+rVV10, 0.35 (39%) in optB88-vdW and 0.16 (18%) in RPBE. On average rev-vdW-DF2 put the 7 from the gas 0.56 eV (77%) too low, the 5 splittings on the surface 0.29 eV (31%) too low and the 3 recombinations 0.28 eV (22%) too high. In rev-vdW-DF2, 29 differences between them of over 0.2 eV (0.87 on average) were 58% off, and 86% had the right sign. So rev-vdW-DF2 missed our pass mark (0.2 eV and 25%, with differences under 50% off and 85% right in sign). RPBE met it. Trends between faces are barely tested. No measured case had a halogen, a precursor or a large ligand, or was on Mo or a silicide.", "In all 26 whole reactions that were checked against tabulated enthalpies (of metal halides, carbonyls and RuO₄), all four methods put the way from the gaseous precursor to the film too far uphill, by a mean 1.6 to 1.9 eV a molecule (47% to 57% of the mean size). Their spread doesn't show this error, and how it's shared among the steps is unknown.", "A random 162 steps were searched again on PET-MAD alone, about three times as hard and from another seed. In rev-vdW-DF2 its top was over 0.1 eV lower (about 14% of a typical barrier) in 24, and that much higher in 11. Only 10 of the lower ones were converged saddles that lead to the products, and those were at most 0.5 eV lower.", "As a test of the program alone, VASP made r²SCAN+rVV10 single points on the same structures for 1099 steps of smaller fragments without spin. Its barriers differed from our DFT code's by a mean 0.004 eV (0.6% of their mean size), and by at most 0.03."], "outcome": "The top is a saddle that was converged on DFT's forces, with a negative curvature along its mode. DFT relaxations from its two sides gave the structures before and after it. Those could stop at 0.05 eV/Å, so either may be a shelf and no true minimum.", "top_above_the_reactants_eV": {"rev-vdW-DF2": 0.59, "r²SCAN+rVV10": 0.66, "optB88-vdW": 0.55, "RPBE": 0.5, "range": "0.16 eV, 28% of their mean size (0.11 eV without RPBE)"}, "reaction_energy_eV": {"rev-vdW-DF2": 0.41, "r²SCAN+rVV10": 0.55, "optB88-vdW": 0.37, "RPBE": 0.4, "range": "0.18 eV, 42% of their mean size (0.18 eV without RPBE)", "signs": "agree"}, "rates": {"about": "By transition-state theory, at kT/h over the highest in free energy of the top and the two sides, with no tunnelling, diffusion or count of equivalent paths. Where two fragments meet, a constant is per site, and is to be multiplied by both coverages. The adsorbate's atoms vibrate harmonically on a rigid slab, with imaginary modes and those under 50 cm⁻¹ raised to that, which understates the entropy of what is loosely bound.", "°C": [200, 300, 400], "forward": {"rev-vdW-DF2_zero_point_change_to_the_top_eV": -0.01, "rev-vdW-DF2_prefactor_over_the_top_at_300_°C_per_s": "2.3e+12", "log10_rate_constant_per_s": {"rev-vdW-DF2": [6.1, 7.2, 8.0], "r²SCAN+rVV10": [5.4, 6.6, 7.5], "optB88-vdW": [6.6, 7.6, 8.3], "RPBE": [7.1, 8.0, 8.7], "range": [1.7, 1.4, 1.2], "range_without_RPBE": [1.2, 1.0, 0.8]}}, "backward": {"rev-vdW-DF2_zero_point_change_to_the_top_eV": -0.01, "rev-vdW-DF2_prefactor_over_the_top_at_300_°C_per_s": "2.5e+12", "log10_rate_constant_per_s": {"rev-vdW-DF2": [10.5, 10.8, 11.1], "r²SCAN+rVV10": [11.3, 11.5, 11.7], "optB88-vdW": [10.6, 10.9, 11.1], "RPBE": [11.4, 11.5, 11.7], "range": [0.9, 0.7, 0.6], "range_without_RPBE": [0.8, 0.7, 0.6]}}}, "in_rev-vdW-DF2": {"apart": {"AlBrI*": "Al to 4 Al and 1 Ta; Br to 1 Al; I to 1 Al", "AlBr*": "Al to 4 Al and 1 Ta", "I*": "I to 2 Al"}, "along_the_path": {"before": {"eV_against_the_top_on_the_structures_mesh": -0.6, "parting_Al1–I3_Å": 2.61, "bonded": "Al to 4 Al and 1 Ta; Br to 1 Al; I to 1 Al"}, "top": {"eV_against_the_top_on_the_structures_mesh": 0.0, "parting_Al1–I3_Å": 5.01, "bonded": "Al to 4 Al and 1 Ta; I to 1 Al"}, "after": {"eV_against_the_top_on_the_structures_mesh": -0.14, "parting_Al1–I3_Å": 6.17, "bonded": "Al to 4 Al and 1 Ta; I to 2 Al"}}, "at_the_top": {"bonds_to_the_slab_Å": {"Al1–Ta(s)": [2.59], "Al1–Al(s)": [2.72, 2.72, 3.11, 3.14], "I3–Al(s)": [2.6]}, "own_bonds_Å": {"Al1–Br2": 2.27}, "bader_charge_e": -0.65, "bader_charges_e": {"Al1": 0.81, "Br2": -0.76, "I3": -0.7}, "work_function_eV": {"clean": 4.01, "with_it": 4.73}, "d_band_centre_of_the_bonded_atoms_when_clean_eV": 0.47, "largest_move_of_a_slab_atom_Å": 0.19, "wavenumbers_cm-1": "18i 22 25 27 94 120 122 150 461", "structure_Å": "Al1 0.00 0.00 1.30; Br2 -0.20 -0.63 3.47; I3 4.17 -2.34 2.79; Ta(s) 0.02 -0.32 -1.27; Al(s) -1.37 2.00 0.09; Al(s) 1.39 -2.47 -0.05; Al(s) 1.40 1.99 0.09; Al(s) -1.38 -2.45 -0.03; Al(s) 4.09 -2.41 0.19"}}, "notes_on_the_results": {"doubts": ["AlBr* moves an atom of the slab by 0.83 Å, so it doesn't simply lie on the face as that was cut."]}, "run_times": ["a search for a fragment's poses with the learned potential PET-MAD (87 atoms): 167 s on 16 vCPUs (AMD EPYC).", "a search for a step's saddles with the learned potential PET-MAD (87 atoms): 509 s on 16 vCPUs (AMD EPYC).", "rev-vdW-DF2 search for a saddle and its ends in our DFT code, with the learned potential PET-MAD choosing the steps, 2 runs (87 atoms): 70 to 1,406 s each on 16 vCPUs (AMD EPYC).", "rev-vdW-DF2 relaxation of a slab in our DFT code (84 atoms): 35 s on 16 vCPUs (AMD EPYC).", "rev-vdW-DF2 single point on a slab in our DFT code, with a search for lower electronic states, 3 runs (84 to 87 atoms): 18 to 240 s each on 16 vCPUs (AMD EPYC).", "r²SCAN+rVV10 single point on a slab in our DFT code, with a search for lower electronic states, 2 runs (84 to 87 atoms): 126 to 157 s each on 16 vCPUs (AMD EPYC).", "optB88-vdW single point on a slab in our DFT code, with a search for lower electronic states, 2 runs (84 to 87 atoms): 29 to 382 s each on 16 vCPUs (AMD EPYC, Intel Xeon).", "RPBE single point on a slab in our DFT code, with a search for lower electronic states, 2 runs (84 to 87 atoms): 28 to 41 s each on 16 vCPUs (AMD EPYC).", "searches for saddles and their ends with a learned potential, and not DFT (87 atoms): 28 s on one shared H100.", "rev-vdW-DF2 force constants of an adsorbate by finite differences in our DFT code (87 atoms): 191 s on 16 vCPUs (AMD EPYC)."]}